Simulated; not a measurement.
{"formula": "Cu2Hg2SF6", "space_group": "Fd-3m", "property": "electric field gradients and quadrupole couplings", "method": {"name": "r²SCAN", "program": "dft", "known_error": "These runs use the DFT code's usual PAW data, as the ground state did."}, "notes": ["The gradients are for atoms at rest. Vzz is the tensor's principal value of largest size. A coupling is the size of eQVzz/h, for the isotope's tabulated quadrupole moment Q (Stone, IAEA, INDC(NDS)-0833, 2021).", "Spin–orbit coupling is left out, which can move the gradients at and beside Hg. In our tests it moved some heavy elements' by next to nothing, and Bi's in Bi₂Se₃ by over half.", "We haven't compared a gradient at Hg with measurement, so the known error doesn't cover it.", "The gradients are those of the magnetic state, whose order, uneven filling of the orbitals or slight distortion can give a site a gradient or an asymmetry that the structure's symmetry forbids. Where it makes a site's atoms differ, the largest is given. An NQR line leaves out the hyperfine field of that order, which would split it.", "The remaining notes are on the crystal's structure and ground state.", "Without a U, r²SCAN can turn an insulating oxide or halide with moments into a metal.", "r²SCAN can give a metal moments that are too large, or that the real one lacks, and can choose the wrong order."], "caution": "Some of these results are doubtful; see the notes after them.", "values": {"sites": {"Cu": {"Vzz_1e21_V_per_m2": -1.57, "asymmetry": 0.0, "isotope": "63Cu", "quadrupole_coupling_size_MHz": 8.36, "highest_NQR_line_MHz": 4.18}, "Hg": {"Vzz_1e21_V_per_m2": -54.8, "asymmetry": 0.0, "Vzz_axis": "along ⟨111⟩ (towards a neighbouring S)", "isotope": "201Hg", "quadrupole_coupling_size_MHz": 513, "highest_NQR_line_MHz": 256}, "S": {"Vzz_1e21_V_per_m2": 0.0}, "F": {"Vzz_1e21_V_per_m2": 8.85, "asymmetry": 0.17}}}, "structure": {"origin_choice": 2, "cell": {"a": 10.74}, "sites": [["Cu", "16c", 0, 0, 0], ["Hg", "16d", 0.5, 0.5, 0.5], ["S", "8b", 0.375, 0.375, 0.375], ["F", "48f", 0.3174, 0.125, 0.125]], "relaxed_in": "r²SCAN", "starting_structure": "a measured one from the Crystallography Open Database"}, "ground_state": {"method": "r²SCAN", "program": "dft", "energy_above_hull_meV_per_atom": 7, "magnetic_order": "ferromagnetic", "kind_of_order_is_decided_in_this_method": false}, "notes_on_the_results": {"notes": ["Among the atoms of Hg, Vzz lies along 4 different directions.", "At Cu and F, a coarser mesh of k-points may change the gradient by up to a quarter, or by 0.04 × 10²¹ V/m² where it is small.", "The remaining notes are on the crystal's structure and ground state.", "The magnetic order is undecided, since the lowest states are too close to rank with confidence.", "The Cu ions lie on a symmetry axis and, by a rough count from the net moment, may have their d level partly filled, and no run started from a Jahn–Teller distortion that alternates from ion to ion. So r²SCAN could have missed a gap that needs such a distortion, or an order of the orbitals or charges."]}, "run_times": {"this_property": ["r²SCAN single point with electric field gradients (22 atoms, 9×9×9 k-mesh, spin-polarised): 1.7 min on 4 vCPUs (Intel Xeon).", "r²SCAN single point with electric field gradients on a coarser k-mesh as a check (22 atoms, 7×7×7 k-mesh, spin-polarised): 98 s on 4 vCPUs (Intel Xeon).", "Together these used 13 vCPU-minutes."]}}